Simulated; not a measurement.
{"formula": "NiGeP", "space_group": "Pmn2_1", "property": "Bader charges", "method": {"name": "r²SCAN, with Bader's analysis of the density", "program": "our DFT code", "known_error": "In our tests on over 100 crystals, our DFT code's and VASP's mean charges of an element differed by 0.01 e in the median, and by about 0.3 e at most, in perchlorates, where our DFT code's match a calculation with all the electrons."}, "notes": ["A Bader charge is not an oxidation state: in a salt it's usually smaller, and in an alloy it also counts how the atoms share the space.", "Our own script averages the atoms' charges, and gives any maximum of the density on a bond between two like atoms of a non-metal or metalloid to those atoms.", "Electrons between the atoms, as in an electride, count as an atom's unless the density has a maximum there."], "values": {"mean_charges_e": {"Ni": -0.03, "Ge": 0.3, "P": -0.28}, "mean_basin_volumes_Å3": {"Ni": 11.3, "Ge": 15.7, "P": 16.2}}, "structure": {"cell": {"a": 2.938, "b": 5.095, "c": 5.777}, "sites": [["Ni", "2a", 0, 0.2236, 0], ["Ge", "2a", 0, 0.4264, 0.3739], ["P", "2a", 0, 0.0677, 0.6352]], "relaxed_in": "r²SCAN", "starting_structure": "a calculated one from the Alexandria database"}, "ground_state": {"method": "r²SCAN", "program": "our DFT code", "energy_above_hull_meV_per_atom": 60, "magnetic_order": "none"}, "notes_on_the_results": {"notes": ["The remaining notes are on the crystal's structure and ground state.", "Another structure of this formula, one from Alexandria in space group P2_1/c, lies 13 meV per atom below the crystal."]}, "run_times": {"this_property": ["Our DFT code, r²SCAN single point with Bader charges (6 atoms, 1,008 k-points): 39 s on 4 vCPUs (AMD EPYC)."]}}